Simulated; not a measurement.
{"formula": "BaPdCu", "space_group": "P-6m2", "property": "plasma frequency and Fermi velocity", "method": {"name": "r²SCAN", "program": "The DFT code and BoltzTraP2 26.3.1", "known_error": "In our tests on 28 metals, its plasma frequencies missed the measured ones by 13% in the median and were mostly too high, most of all in the magnets Fe and FeSn, at 1.7 and 2.6 times the measured."}, "notes": ["BoltzTraP2 interpolated the bands from 216 irreducible k-points. The sums over the Fermi surface are at 300 K, without spin–orbit coupling. The plasma frequency is Drude's, unscreened. All electrons are taken to have one mean free path λ, which isn't calculated. Correlations that make electrons heavier are left out."], "structure": {"cell": {"a": 4.398, "c": 4.489}, "sites": [["Ba", "1a", 0, 0, 0], ["Pd", "1d", "1/3", "2/3", 0.5], ["Cu", "1f", "2/3", "1/3", 0.5]], "relaxed_in": "r²SCAN", "starting_structure": "a calculated one from the Alexandria database"}, "values": {"plasma_frequency_eV": 4.19, "rms_fermi_velocity_1e5_m_per_s": 6.81, "resistivity_times_mean_free_path_1e-16_ohm_m2": 19.3, "lowest_plasma_frequency_eV": 2.91, "highest_plasma_frequency_eV": 4.7, "resistivity_times_mean_free_path_along_best_axis_1e-16_ohm_m2": 15.0, "resistivity_times_mean_free_path_along_worst_axis_1e-16_ohm_m2": 44.8}, "ground_state": {"method": "r²SCAN", "program": "dft", "energy_above_hull_meV_per_atom": 65, "magnetic_order": "none"}, "notes_on_the_results": {"notes": ["The plasma frequency is 4.70 eV in the ab plane and 2.91 along c, with a root mean square of 4.19. On their own k-mesh, these sums have 0.36 states per eV and atom at the Fermi level.", "The resistivity times λ is 15.0 × 10⁻¹⁶ Ω m² in the ab plane and 44.8 along c, with a harmonic mean of 19.3."]}, "run_times": {"this_property": ["r²SCAN single point with band energies, 3 runs (3 atoms, 9×9×9 k-mesh): from 8 s (bands at 216 k-points) to 15 s (bands at 320 k-points) on 4 vCPUs (AMD EPYC), summing to 33 s.", "BoltzTraP2, band interpolation and Boltzmann transport, 2 runs (3 atoms, 2 bands): 6 s (96 irreducible k-points) and 7 s (216 irreducible k-points) on 4 vCPUs (AMD EPYC).", "Together these used 3.1 vCPU-minutes."]}}